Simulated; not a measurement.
{"formula": "CrF3", "space_group": "R-3c", "property": "vacancy", "of": {"defect": "F vacancy", "charge": 0}, "method": {"name": "r²SCAN+U (U = 1 eV on Cr) supercell, relaxed in a fixed cell", "program": "dft", "known_error": ""}, "notes": ["It is in an antiferromagnetic supercell of 104 atoms that repeats every 11.2 Å.", "With a U, the energy of elemental F has a shift that is fitted to measured formation enthalpies.", "In the compound the chemical potential of F is at most its element's, and wherever it is lower, the vacancy costs less by as much.", "Only the neutral defect was calculated, though in a crystal with a gap a charged one may cost less.", "The remaining notes are on the crystal's structure and ground state.", "In our tests on five chlorides and bromides, the gap in r²SCAN with a U was up to 1.5 eV too narrow. We have tested no fluoride, whose gap may be several eV too narrow.", "r²SCAN+U can choose the wrong magnetic order, or give one to a crystal that really has none."], "caution": "The crystal's structure or ground state is in some doubt; see the notes after the results.", "structure": {"cell": {"a": 4.916, "c": 13.296}, "sites": [["Cr", "6b", 0, 0, 0], ["F", "18e", 0.3685, 0, 0.25]], "relaxed_in": "r²SCAN+U (U = 1 eV on Cr)", "starting_structure": "a measured one from the Crystallography Open Database"}, "values": {"formation_energy_with_its_atom_put_in_its_element_eV": 5.51, "element_as": "F₂'s fitted energy", "change_of_net_moment_muB": null}, "ground_state": {"method": "r²SCAN+U", "program": "dft", "energy_above_hull_meV_per_atom": 0, "magnetic_order": "antiferromagnetic"}, "notes_on_the_results": {"notes": ["Relaxing moves the nearest atoms: 2 Cr by 0.11 Å outwards.", "It has no net moment in this cell, where both spins share an odd number of electrons equally, though a lone vacancy would have at least one unpaired. The crystal's gap in r²SCAN+U is 3.56 eV, and the vacancy leaves 4.0 electrons in it, about 0.4 eV above the valence band, and 1.0 electrons in it, about 2.3 eV above the valence band, and 1.0 empty states in it, about 2.3 eV above the valence band. Further filled levels lie up to about 0.3 eV above the valence band.", "Taken as a simple anion's, the vacancy frees one electron. A U can hold it on single atoms, so relaxations were started with it on chosen atoms, and with none chosen. In the lowest, it goes partly to 2 Cr at 1.9 Å from the empty site. The moment within those atoms' spheres is 2.7 μB, against 2.4 in the crystal. Of the three starts, two ended in that state. The start on 1 Cr at 1.9 Å ended with it partly on 1 Cr at 1.9 Å, at about the same energy. Other placements may be lower.", "A learned potential (PET-OMat) gave DFT its first guess, and found no other low minimum by pushing the atoms around this vacancy.", "The remaining notes are on the crystal's structure and ground state.", "In rougher runs, whose k-points may differ, another magnetic order lies only 2.6 meV per Cr above the one that is given, and has a gap in r²SCAN+U that is about 0.5 eV narrower."]}, "run_times": {"this_property": ["The learned potential PET-OMat, relaxations of a supercell with a vacancy (103 atoms, 1 defect position): 56 s on 16 vCPUs (AMD EPYC).", "r²SCAN+U relaxation in a fixed cell, 4 runs (2×2×2 k-mesh, spin-polarised): from 91 s (104 atoms, 4 steps) to 5.3 min (103 atoms, 8 steps) on 16 vCPUs (AMD EPYC), summing to 11 min.", "r²SCAN+U single point (8 atoms, 104 k-points, spin-polarised): 9 s on 4 vCPUs (AMD EPYC).", "r²SCAN+U single point, 2 runs (spin-polarised): 13 s (8 atoms, 351 k-points) and 3.3 min (103 atoms, 3×3×3 k-mesh) on 16 vCPUs (AMD EPYC).", "Together these used 4.3 vCPU-hours.", "Its runs, timed or not, include those on the perfect crystal, but not any shared ones behind its element's energy."]}}